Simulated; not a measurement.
{"formula": "NaLi2TcO4", "space_group": "I-42m", "property": "magnetic ground state among collinear orders", "method": {"name": "r²SCAN", "program": "dft", "known_error": "On insulators without a U in our tests, it told rightly whether a magnet has a net moment or is an antiferromagnet in 124 of 135, missed measured ordered moments by 0.4 μB on average, and gave an order to 9 of 22 that really have none. Its competing phases and elements may have used any of our builds. Put on one zero, their energies agreed within 0.13 meV per atom in nine of ten, but about one magnetic run in fifty ended in another state."}, "notes": ["The moments are spins alone, and a site's is that within a sphere whose radius is about 0.4 of its atom's shortest bond. That holds only a third to three quarters of a 4d or 5d ion's spin."], "caution": "Some of these results are doubtful; see the notes after them.", "values": {"magnetic_order": "antiferromagnetic", "kind_of_order_is_decided_in_this_method": true, "net_moment_μB_per_formula_unit": 0.0, "site_moments_μB": {"Tc": [0.93, -0.93], "O": [0.11, -0.11]}, "list_of_orders": [{"order": "the ground state's order (spins opposed in half of the Tc–Tc pairs at 5.06 Å, all at 5.15 Å and none at 7.03 Å)", "energy_meV_per_magnetic_atom": -4.4}, {"order": "spins opposed in half of the Tc–Tc pairs at 5.06 Å, all at 5.15 Å and all at 7.03 Å", "energy_meV_per_magnetic_atom": -4.3}, {"order": "spins opposed in all of the Tc–Tc pairs at 5.06 Å, none at 5.15 Å and none at 7.03 Å", "energy_meV_per_magnetic_atom": -3.3}, {"order": "spins opposed in half of the Tc–Tc pairs at 5.06 Å, half at 5.15 Å and all at 7.03 Å", "energy_meV_per_magnetic_atom": -3.2}, {"order": "parallel spins", "energy_meV_per_magnetic_atom": 0}]}, "structure": {"cell": {"a": 5.149, "c": 7.032}, "sites": [["Na", "2a", 0, 0, 0], ["Li", "4d", 0, 0.5, 0.25], ["Tc", "2b", 0, 0, 0.5], ["O", "8i", 0.2099, 0.2099, 0.3561]], "relaxed_in": "r²SCAN", "starting_structure": "a calculated one from the Alexandria database"}, "ground_state": {"method": "r²SCAN", "program": "dft", "energy_above_hull_meV_per_atom": 69}, "notes_on_the_results": {"notes": ["By their coarse meshes of k-points, the list's energies can be several meV off.", "Spins are opposed in half of the Tc–Tc pairs at 5.06 Å and in all at 5.15 Å. The spins form alternating (110) layers, 3.6 Å apart.", "This is the lowest state found from ten collinear starts. The list's distances and energies, per Tc, are from rougher runs with fewer k-points, on the structure relaxed from parallel spins. With the full k-points, and relaxed only where that promised a gain, this state lies 4.4 meV per Tc below parallel spins. Relaxing this order promised next to no gain, so its structure is the one to which the parallel start relaxed. The list leaves out the state without moments, which lies at +833.", "Without a U, the gap in r²SCAN of a compound with moments on an open d shell can be several times too narrow."]}}